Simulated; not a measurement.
{"formula": "Cu2O3", "space_group": "R-3c", "property": "phonon spectrum", "method": {"name": "harmonic phonons by finite displacements in r²SCAN", "program": "The DFT code for the forces and phonopy 4.13 for the interpolation, with our own scripts for the force constants and sums", "known_error": "In our tests of r²SCAN on magnetic insulators, mostly with a U, the highest optical frequency at Γ, without any longitudinal shift, was typically 1% from the measured one and at worst 35% (17 crystals), and the entropy, which lacks the spins' part, up to 22% too low (4)."}, "notes": ["The force constants are from frozen waves at 4 distinct wavevectors, on a superlattice that is at least 9 Å across.", "The LO–TO splitting is from Born charges and ε∞ found by perturbation theory with PBEsol+U, on the crystal as relaxed in PBEsol+U, with a U of 7 eV on Cu, so the longitudinal modes and the highest frequency are less sure than the rest.", "On a superlattice under 10 Å across the displacements may be off by 5% or more, since it has few of the long waves on which they rest.", "The sums over the modes are given whether or not the crystal survives to each temperature, and leave out anharmonicity, thermal expansion and the spins' part.", "An instability between the calculated wavevectors could be missed, as could a weak one to a uniform strain.", "The Debye temperature is that of a Debye spectrum with the same mean frequency, and can lie far from the usual one, which rests on the sound waves.", "The dispersion's lines are in the reciprocal axes of the conventional cell, and run from Γ up to the wave that doubles the primitive cell. A point with * is interpolated, which is least sure for the lowest branches, and can make a real mode imaginary. At ζ = 0 the longitudinal modes have their shift for that direction. On a superlattice under 10 Å across, a low mode with * can be off by half or more, as one was in our test of HfVGe.", "Wavevectors q are in the reciprocal axes of the conventional cell.", "The remaining notes are on the crystal's structure and ground state.", "r²SCAN can choose the wrong magnetic order, or give one to a crystal that really has none."], "caution": "The crystal's structure or ground state is in some doubt; see the notes after the results.", "values": {"has_imaginary_modes": false, "highest_frequency_cm-1": 593, "optical_frequencies_at_gamma_cm-1": [203, 243, 243, 253, 259, 259, 288, 288, 331, 331, 333, 344, 376, 376, 410, 419, 419, 484, 484, 497, 497, 498, 523, 535, 571, 591, 591], "frequencies_at_zone_boundary_cm-1": {"q = (0, 1/2, 1)": [133, 147, 187, 189, 200, 207, 212, 223, 249, 269, 320, 326, 330, 346, 354, 365, 380, 387, 411, 442, 478, 500, 502, 511, 524, 526, 530, 559, 565, 580], "q = (0, 0, 3/2)": [144, 144, 144, 144, 204, 204, 250, 250, 285, 285, 285, 285, 359, 359, 359, 359, 374, 374, 462, 462, 462, 462, 535, 535, 544, 544, 544, 544, 562, 562], "q = (1/2, 0, 1/2)": [144, 144, 151, 151, 206, 206, 253, 253, 271, 271, 282, 282, 332, 332, 363, 363, 396, 396, 460, 460, 476, 476, 501, 501, 533, 533, 554, 554, 591, 591]}, "dispersion_cm-1": {"(ζ, 0, 0)": {"ζ = 0": [0, 0, 0, 203, 243, 245, 253, 259, 259, 288, 288, 331, 331, 333, 344, 376, 377, 410, 419, 419, 484, 485, 497, 498, 512, 523, 535, 571, 591, 591], "ζ = 3/4*": [119, 123, 181, 191, 192, 196, 236, 248, 262, 281, 288, 304, 339, 347, 357, 363, 379, 393, 444, 457, 464, 496, 501, 516, 527, 537, 544, 553, 574, 583], "ζ = 3/2": [133, 147, 187, 189, 200, 207, 212, 223, 249, 269, 320, 326, 330, 346, 354, 365, 380, 387, 411, 442, 478, 500, 502, 511, 524, 526, 530, 559, 565, 580]}, "(ζ, ζ, 0)": {"ζ = 0": [0, 0, 0, 203, 243, 245, 253, 259, 259, 288, 288, 331, 331, 333, 344, 376, 377, 410, 419, 419, 484, 485, 497, 498, 512, 523, 535, 571, 591, 591], "ζ = 1/3*": [151, 154, 163, 165, 189, 207, 223, 230, 274, 289, 289, 300, 327, 345, 359, 364, 387, 388, 440, 448, 475, 484, 505, 513, 530, 536, 542, 551, 575, 585], "ζ = 1/2": [133, 147, 187, 189, 200, 207, 212, 223, 249, 269, 320, 326, 330, 346, 354, 365, 380, 387, 411, 442, 478, 500, 502, 511, 524, 526, 530, 559, 565, 580]}, "(0, 0, ζ)": {"ζ = 0": [0, 0, 0, 203, 243, 243, 253, 259, 259, 288, 288, 331, 331, 333, 348, 376, 376, 410, 419, 419, 484, 484, 497, 497, 523, 523, 535, 571, 591, 591], "ζ = 3/4*": [75, 75, 128, 203, 205, 205, 243, 267, 267, 299, 299, 308, 332, 332, 355, 378, 378, 398, 432, 432, 485, 485, 505, 505, 528, 536, 537, 572, 578, 578], "ζ = 3/2": [144, 144, 144, 144, 204, 204, 250, 250, 285, 285, 285, 285, 359, 359, 359, 359, 374, 374, 462, 462, 462, 462, 535, 535, 544, 544, 544, 544, 562, 562]}}, "density_of_states": {"bin_width_cm-1": 40, "percent_of_modes": [0, 1, 2, 5, 8, 8, 8, 8, 10, 10, 3, 7, 11, 11, 8]}, "mean_frequency_cm-1": 366, "mean_frequency_by_element_cm-1": {"Cu": 257, "O": 439}, "debye_temperature_of_the_mean_frequency_K": 702, "widest_gap_cm-1": 0, "zero_point_energy_meV_per_atom": 68.0, "vibrational_free_energy_meV_per_atom": {"50 K": 68, "100 K": 67, "200 K": 61, "298 K": 48, "600 K": -29, "1000 K": -187}, "vibrational_entropy_J_per_K_mol_atoms": {"50 K": 0.4, "100 K": 2.7, "200 K": 9.7, "298 K": 16.4, "600 K": 31.4, "1000 K": 43.6}, "isochoric_heat_capacity_J_per_K_mol_atoms": {"50 K": 1.3, "100 K": 5.9, "200 K": 14.6, "298 K": 19.1, "600 K": 23.2, "1000 K": 24.3}, "isochoric_specific_heat_at_298_K_J_per_g_K": 0.544, "mean_on_site_force_constant_N_per_m": {"Cu": 286, "O": 194}, "rms_displacement_along_one_axis_at_298_K_Å": {"Cu": 0.057, "O": 0.069}, "rms_displacement_along_one_axis_at_0_K_Å": {"Cu": 0.035, "O": 0.052}, "rms_displacement_by_axis_at_298_K_Å": {"Cu": {"c": 0.058, "perpendicular to c": 0.057}, "O": {"c": 0.071, "perpendicular to c": 0.068}}}, "structure": {"cell": {"a": 4.915, "c": 13.437}, "sites": [["Cu", "12c", 0, 0, 0.1521], ["O", "18e", 0.3055, 0, 0.25]], "relaxed_in": "r²SCAN", "starting_structure": "a calculated one from the Alexandria database"}, "ground_state": {"method": "r²SCAN", "program": "dft", "energy_above_hull_meV_per_atom": 66, "magnetic_order": "antiferromagnetic"}, "notes_on_the_results": {"notes": ["The optical frequencies at Γ are without the shift of the longitudinal modes, which takes none above the highest.", "The zone's boundary is listed only where a wave doubles the cell. The softest mode there has 76% of its kinetic energy on Cu and 24% on O.", "The spectrum has no gap wider than 6 cm⁻¹.", "The forces are those of its calculated antiferromagnetic order at 0 K.", "The remaining notes are on the crystal's structure and ground state.", "Without a U, the gap in r²SCAN of a compound with moments on an open d shell can be several times too narrow."]}, "run_times": {"this_property": ["r²SCAN single point, 26 runs (spin-polarised): from 19 s (10 atoms, 784 k-points) to 1.8 min (20 atoms, 392 k-points) on 16 vCPUs (AMD EPYC), summing to 33 min.", "PBEsol+U single point, 10 runs (10 atoms, spin-polarised): from 6 s (4×4×4 k-mesh, light settings) to 25 s (100 k-points) on 4 vCPUs (AMD EPYC), summing to 2.6 min.", "PBEsol+U search for the lowest filling of the orbitals, 2 runs (10 atoms, 3×3×3 k-mesh, spin-polarised, light settings): 3 to 5 s each on 4 vCPUs (AMD EPYC).", "PBEsol+U relaxation (10 atoms, 6×6×6 k-mesh, spin-polarised, 6 steps): 12 s on 16 vCPUs (AMD EPYC).", "PBEsol+U single point with band energies, 3 runs (10 atoms, 432 k-points, spin-polarised): from 11 s (bands at 165 k-points) to 16 s (bands at 250 k-points) on 16 vCPUs (AMD EPYC), summing to 38 s.", "PBEsol+U DFPT permittivity and Born charges with their ground state (10 atoms, 432 k-points, 1,024-point k-mesh for the field's response in a reduced basis, 3,888-point k-mesh for the sum of the electric susceptibility, spin-polarised): 11 min on 32 vCPUs (AMD EPYC).", "phonopy, phonon spectrum and thermal properties from given force constants (10 atoms): 5 s on 4 vCPUs (AMD EPYC).", "phonopy, phonon density of states from given force constants (10 atoms): 3 s on 4 vCPUs (AMD EPYC).", "phonopy, phonon dispersion from given force constants (10 atoms): 2 s on 4 vCPUs (AMD EPYC).", "Together these used 15 vCPU-hours."]}}